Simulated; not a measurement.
{"formula": "Pb4FeSb6S14", "space_group": "P2_1/c", "property": "the elastic constants, and the bulk, shear and Young's moduli", "method": {"name": "small strains, starting from the crystal as relaxed in MS2", "program": "VASP 6.6.1", "run_in": "MS2", "as_run": ["VASP strained the relaxed crystal, in MS2."], "in_general": "The cell is strained slightly along each independent direction, its atoms are relaxed, and the elastic constants are read from the stresses, in the ground state's own method and magnetic order. The moduli are Hill's means for a dense polycrystal at 0 K. They say how a perfect crystal gives at first, and nothing of when it yields or breaks. Our DFT code, VASP or ABINIT gives the forces and stresses, and our own scripts fit the constants to them. Outside our DFT code they also relax the atoms, and they correct VASP's stress for its cutoff."}, "notes": ["VASP strained the relaxed crystal, in MS2."], "values": {"bulk_modulus_in_GPa": null, "shear_modulus_in_GPa": null, "Young's_modulus_in_GPa": null}, "structure": {"cell": {"a": 3.888, "b": 19.302, "c": 15.668, "beta": 90.57}, "sites": [["Pb", "4e", 0.0098, 0.1355, 0.179], ["Pb", "4e", 0.0154, 0.2397, 0.427], ["Fe", "2a", 0, 0, 0], ["Sb", "4e", 0.4684, 0.6589, 0.8661], ["Sb", "4e", 0.4465, 0.5494, 0.1058], ["Sb", "4e", 0.4682, 0.0678, 0.8208], ["S", "4e", 0.005, 0.6015, 0.5754], ["S", "4e", 0.003, 0.0069, 0.2782], ["S", "4e", 0.0151, 0.1025, 0.498], ["S", "4e", 0.025, 0.2037, 0.7261], ["S", "4e", 0.4818, 0.7309, 0.4456], ["S", "4e", 0.4863, 0.6591, 0.1866], ["S", "4e", 0.4979, 0.5357, 0.4145]], "relaxed_in": "MS2", "starting_structure": "a measured one from the Crystallography Open Database"}, "notes_on_the_results": {"notes": ["Stiffness: no result. A strained cell's calculation didn't finish."]}, "run_times": {"this_calculation": ["The learned potential PET-OMat, finite-difference Hessian to precondition DFT's relaxation, 7 runs (50 atoms): 19 to 36 s each on 4 vCPUs (AMD EPYC), summing to 3.1 min.", "VASP, MS2 relaxation in a fixed cell for the elastic constants, 6 runs (50 atoms, 56 k-points): from 3.7 h (5 steps) to 8.2 h (10 steps) on 32 vCPUs, summing to 33 h.", "VASP, MS2 relaxation in a fixed cell for the elastic constants, unfinished (50 atoms, 56 k-points): 10 h on 32 vCPUs (Intel Xeon).", "Together these used 1388 vCPU-hours."]}}